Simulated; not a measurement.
{"formula": "BaMgAu2Zn2", "space_group": "P-3m1", "property": "surface energy and work function", "of": {"face": "(1 0 -1 0)", "termination": "AuZn, with BaMg at 1.31 Å beneath it as cut"}, "method": {"name": "r²SCAN on a slab", "program": "dft", "known_error": "In our r²SCAN tests, work functions were 0.2 eV too low on average and up to 0.7 (37 faces of 16 crystals), and five elements' mean surface energies within 21% of measurement; compounds' are untested."}, "notes": ["The surface stress is rough: in our test on one face of a metal, it went from 0.8 to 1.9 N/m with the mesh and the thickness.", "The slab is bare and stoichiometric. A learned potential (PET-OMat) chose its cut and starting positions, from which r²SCAN relaxed it. A reconstruction may have been missed, and no other thickness was tried.", "The values leave out spin–orbit coupling."], "caution": "Some of these results are doubtful; see the notes after them.", "structure": {"cell": {"a": 4.529, "c": 7.608}, "sites": [["Ba", "1a", 0, 0, 0], ["Mg", "1b", 0, 0, 0.5], ["Au", "2d", "1/3", "2/3", 0.3169], ["Zn", "2d", "1/3", "2/3", 0.6769]], "relaxed_in": "r²SCAN", "starting_structure": "a calculated one from the Alexandria database", "slab": {"atoms": 24, "thickness_A": 15.7, "surface_cell": {"a": 4.53, "b": 7.61, "gamma": 90.0}}}, "values": {"surface_energy_J_per_m2": 0.98, "work_function_eV": 3.82, "tensile_surface_stress_averaged_over_directions_N_per_m": -0.2, "outer_atoms_move_out_from_slab_middle_A": {"Au": -0.26, "Zn": -0.1}}, "ground_state": {"method": "r²SCAN", "program": "dft", "energy_above_hull_meV_per_atom": 0, "magnetic_order": "none"}, "notes_on_the_results": {"notes": ["Those differ slightly, which adds to the error of any difference between the runs, and can by itself fail a check.", "The cut breaks 11.6 Au–Zn (2.62 Å), 5.8 Ba–Au (3.56 Å), 5.8 Ba–Zn (3.59 Å), 5.8 Mg–Au (2.96 Å) and 5.8 Mg–Zn (2.94 Å) bonds per nm², for the two new faces together."]}, "run_times": {"this_property": ["The learned potential PET-OMat, first guess at the structure, which DFT may not use (6 atoms): 10 s on 4 vCPUs (Intel Xeon).", "The learned potential PET-OMat, screening and relaxations of candidate slabs, 3 runs (at most 112 atoms): from 31 s (1 face) to 3.8 min (12 faces) on 16 vCPUs (AMD EPYC), summing to 4.8 min.", "r²SCAN relaxation in a fixed cell, 4 runs (cell with vacuum): from 17 s (12 atoms, 64 k-points, 4 steps) to 1.8 min (30 atoms, 32 k-points, 5 steps) on 16 vCPUs, summing to 3.3 min.", "r²SCAN single point, 3 runs: from 17 s (12 atoms, 756 k-points) to 33 s (30 atoms, 60 k-points, cell with vacuum) on 16 vCPUs (AMD EPYC), summing to 79 s.", "r²SCAN single point, 4 runs: from 23 s (6 atoms, 1,296 k-points) to 2.2 min (6 atoms, 1,632 k-points) on 4 vCPUs (Intel Xeon), summing to 4.6 min.", "r²SCAN single point (24 atoms, 84 k-points, cell with vacuum): 93 s on 16 vCPUs (AMD EPYC).", "Together these used 3.3 vCPU-hours.", "These runs were for 4 cuts of its faces together."]}}